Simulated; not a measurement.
{"formula": "Ti2CrIr", "space_group": "Fm-3m", "property": "magnetic moments under pressure", "method": {"name": "r²SCAN, from cells of slightly less and more volume with the shape and atoms relaxed, at 0 K", "program": "dft", "known_error": "In our tests of r²SCAN on three strongly magnetic metals, the net moment's fall with pressure was within 12% of the measured one in two of them, but three times too small in YFe₂, and in 29 crystals whose d ln m/d ln V was 1 or more, another meta-GGA found no magnetic order in half, and typically differed by a factor of two in the rest."}, "notes": ["The values leave out spin–orbit coupling.", "The remaining notes are on the crystal's structure and ground state.", "r²SCAN puts the magnetic metals Cr, Fe and Co too low in energy beside many of their compounds, so one that has been made can seem unstable, most of all where that element is among its competing phases.", "r²SCAN can give a metal moments that are too large, or that the real one lacks, and can choose the wrong order."], "structure": {"cell": {"a": 6.133}, "sites": [["Ti", "8c", 0.25, 0.25, 0.25], ["Cr", "4a", 0, 0, 0], ["Ir", "4b", 0.5, 0.5, 0.5]], "relaxed_in": "r²SCAN", "starting_structure": "a calculated one from the Open Quantum Materials Database"}, "values": {"log_moment_slope_with_log_volume": 3.53, "hydrostatic_bulk_modulus_GPa": 187}, "ground_state": {"method": "r²SCAN", "program": "dft", "energy_above_hull_meV_per_atom": 7, "magnetic_order": "ferromagnetic"}, "notes_on_the_results": {"notes": ["With 2% less and more volume (steps of 0.02 in ln V), and the shape and atoms relaxed, in the same magnetic order, the pressure changes by +3.94 and −3.54 GPa, which is a bulk modulus of 187 GPa.", "The integral of the spin density's size, which is 0.75 μB per atom, changes by −6.83% when squeezed and by +7.31% when stretched, so d ln m/d ln V is 3.53. The net moment changes by −0.020 and +0.028 μB per formula unit."]}, "run_times": {"this_property": ["r²SCAN relaxation in a fixed cell, 3 runs (4 atoms, 15×15×15 k-mesh, spin-polarised, 1 step): 7 to 9 s each on 16 vCPUs (AMD EPYC), summing to 23 s."]}}